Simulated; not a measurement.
{"formula": "Li2SeO4·H2O", "space_group": "P2_1", "property": "large polarons", "method": {"name": "r²SCAN, by Fröhlich's model and Feynman's solution of it, from the band masses, the Born charges and the vibrations at Γ", "program": "dft", "known_error": "In our tests on six simple semiconductors and halides, the electrons' coupling lay within 20% of the value that follows from measurements in five (listed by Devreese, arXiv:cond-mat/0004497) and was half of it in CuCl (whose measured phonon we took from memory), and holes, edges of d or f bands and compounds of Pb, Bi or Po weren't tested."}, "notes": ["Spin–orbit coupling is left out. Where an edge is made of the levels of Se, other than s levels, it can change that carrier's mass severalfold, and the other values change with the mass.", "Masses are in electron masses, at the polar phonons' energy from each band edge, and α is the Fröhlich coupling. The model leaves out short-range forces, which can trap a carrier whatever its α.", "Here k is in the reciprocal vectors of the cell that is given.", "The remaining notes are on the crystal's structure and ground state.", "The gap in r²SCAN is typically 20 to 30% too narrow, by our tests."], "caution": "Some of these results are doubtful; see the notes after them.", "structure": {"cell": {"a": 5.568, "b": 4.955, "c": 8.501, "beta": 107.4}, "sites": [["Li", "2a", 0.058, 0, 0.3989], ["Li", "2a", 0.1823, 0.4905, 0.0023], ["H", "2a", 0.4462, 0.0901, 0.3113], ["H", "2a", 0.4775, 0.1834, 0.4863], ["Se", "2a", 0.2175, 0.9916, 0.7931], ["O", "2a", 0.0564, 0.8702, 0.6121], ["O", "2a", 0.1089, 0.8613, 0.9366], ["O", "2a", 0.1736, 0.3209, 0.7909], ["O", "2a", 0.4163, 1.0303, 0.4127], ["O", "2a", 0.4862, 0.4131, 0.1726]], "relaxed_in": "r²SCAN", "starting_structure": "a calculated one from the Materials Project"}, "values": {"electron_frohlich_coupling": 2.99, "electron_polaron_binding_meV": 186, "electron_polaron_mass_m_e": 1.3, "hole_frohlich_coupling": 15.6, "hole_polaron_binding_meV": null, "hole_polaron_mass_m_e": null, "mean_longitudinal_polar_phonon_meV": 60}, "ground_state": {"method": "r²SCAN", "program": "dft", "energy_above_hull_meV_per_atom": 6, "magnetic_order": "none"}, "notes_on_the_results": {"notes": ["ε∞ is 2.34 and ε₀ is 4.82, and 1/ε∞ − 1/ε₀, as a mean over directions, is 0.218. The longitudinal polar modes that screen most lie between 16 and 117 meV. One mean stands for them only roughly.", "Electrons, at Γ: the conductivity mass is 0.70, and α uses ⟨√m⟩² = 0.70. Summed over the polar modes, α is 2.99, and with a mean phonon of 60 meV the length √(ħ/2mω) is 9.5 Å. The polaron is bound by 186 meV, and its mass is 1.3.", "Holes, at a point near k = (0, 0.38, 0): the conductivity mass is 16, and α uses ⟨√m⟩² = 18, over 2 bands. Summed over the polar modes, α is 15.63, and with a mean phonon of 58 meV the length √(ħ/2mω) is 1.9 Å. The polaron is bound by 1680 meV, and its mass is 28000. With the band's anisotropy, the coupling is taken to add to the polaron's mass as α = 18.02 would in a round band. The bands' mixing, which is left out, would make the polaron heavier. By direction and band, the masses run from about 8.0 to 80 or more, so one mass stands for them only roughly. The polaron's binding and mass count as no value, since so strongly coupled a carrier may well trap itself and hop, which a large polaron's model doesn't describe."]}, "run_times": {"this_property": ["r²SCAN DFPT Γ-point phonons, permittivity and Born charges with their ground state (20 atoms, 36 k-points, further k-points of its own for the field's response): 64 s on 16 vCPUs (Intel Xeon).", "r²SCAN single point with band energies, 2 runs (20 atoms, 36 k-points): 8 s (bands at 197 k-points) and 10 s (bands at 105 k-points) on 16 vCPUs.", "r²SCAN single point with band energies, 4 runs (20 atoms, 36 k-points): from 17 s (bands at 1 k-point) to 32 s (bands at 10 k-points) on 4 vCPUs (Intel Xeon), summing to 1.7 min.", "Together these used 29 vCPU-minutes."]}}